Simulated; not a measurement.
{"material": "amorphous Mo₅₀Nb₃₂Ni₁₈", "nominal_atomic_percent": {"Mo": 50.0, "Nb": 32.0, "Ni": 18.0}, "how_its_cells_were_made": "The learned potential PET-MAD-S 1.6 cooled 6 melts of about 100 atoms (starting temperature 2000 to 2200 K) at 16 to 18 K/ps, with its pressure corrected to DFT's, to 45% of their starting temperature, and then to 300 K in a few ps. VASP, in r²SCAN at one k-point, without spin, then relaxed each glass's atoms and volume at 0 K. So fast a quench leaves more disorder than a real glass has, and the composition may really crystallise or unmix.", "cell": "Number 4 of 6. One cell's values scatter about the glass's.", "atoms_in_the_cell": {"Mo": 50, "Nb": 32, "Ni": 18}, "structure": {"method": "A learned potential's quench, relaxed in r²SCAN by VASP.", "cubic_cell_side_angstrom": 11.653, "positions_angstrom": {"Mo": [[7.48, 0.08, 10.27], [4.63, 2.66, 2.99], [6.46, 7.47, 10.47], [4.84, 4.5, 1.24], [8.79, 6.62, 9.65], [11.37, 8.62, 3.73], [2.19, 4.87, 0.66], [4.61, 11.64, 2.09], [6.71, 2.69, 9.56], [2.26, 7.21, 7.34], [10.81, 10.09, 6.15], [2.64, 4.22, 3.15], [2.95, 2.3, 0.65], [8.16, 3.23, 6.97], [5.75, 9.89, 8.68], [8.56, 5.76, 0.43], [6.47, 4.83, 10.99], [4.23, 8.54, 6.73], [0.02, 9.62, 1.24], [4.18, 8.86, 10.34], [4.53, 1.19, 5.32], [4.98, 3.42, 7.55], [4.54, 6.28, 8.72], [6.69, 9.48, 2.94], [6.76, 5.12, 8.26], [8.76, 10.86, 4.52], [10.13, 10.78, 8.97], [5.81, 1.88, 0.34], [9.13, 1.53, 8.93], [10.18, 7.18, 1.82], [9.66, 8.27, 7.84], [10.71, 8.05, 10.84], [1.22, 3.45, 9.84], [8.22, 9.31, 9.91], [11.52, 7.43, 5.97], [0.21, 2.55, 3.95], [1.76, 9.64, 6.06], [0.51, 10.81, 10.54], [1.65, 0.45, 5.48], [0.45, 8.85, 8.54], [8.17, 8.49, 0.79], [2.93, 3.15, 5.39], [5.95, 10.21, 0.07], [4.11, 6.59, 11.49], [7.14, 3.42, 2.22], [1.94, 10.11, 2.91], [6.14, 0.93, 7.75], [4.0, 10.29, 4.38], [1.06, 5.11, 5.6], [8.2, 10.53, 7.39]], "Nb": [[2.29, 4.54, 7.86], [9.3, 5.77, 6.7], [8.66, 2.71, 0.16], [4.03, 3.76, 10.16], [2.3, 1.23, 3.03], [8.62, 8.27, 4.96], [6.26, 3.36, 5.2], [7.8, 0.13, 1.65], [2.45, 7.55, 4.31], [11.2, 5.06, 11.59], [4.14, 8.82, 1.86], [1.89, 6.45, 10.05], [4.62, 0.46, 9.95], [0.33, 5.47, 3.05], [0.59, 0.36, 7.99], [5.53, 7.66, 4.35], [6.24, 10.2, 5.76], [7.76, 6.16, 2.98], [6.89, 7.74, 7.41], [9.01, 2.1, 3.82], [6.48, 0.74, 3.68], [11.41, 6.03, 8.55], [4.23, 5.65, 5.86], [10.77, 3.43, 8.11], [2.61, 10.33, 8.87], [11.17, 11.6, 3.46], [11.17, 1.93, 10.8], [3.0, 1.74, 7.85], [10.26, 1.14, 6.19], [2.89, 11.0, 0.35], [1.45, 7.36, 1.34], [9.84, 11.19, 0.2]], "Ni": [[8.98, 4.17, 9.66], [0.63, 3.1, 1.5], [0.71, 0.56, 1.09], [10.03, 6.13, 4.29], [8.49, 4.35, 4.49], [0.79, 2.64, 6.53], [2.07, 1.12, 10.23], [5.5, 5.19, 3.56], [1.77, 8.75, 11.01], [7.59, 1.01, 5.9], [10.34, 1.79, 1.73], [3.77, 6.45, 2.48], [6.05, 7.08, 1.43], [9.84, 4.28, 2.31], [6.96, 5.89, 5.58], [10.45, 3.76, 5.54], [4.01, 11.08, 7.0], [9.39, 9.67, 2.5]]}}, "density": {"method": "The volume that VASP's r²SCAN gave after the learned potential's quench.", "known_error": "Against 31 measured amorphous metals it was 3% high on average, and its root-mean-square error in a change was 9%.", "g_per_cm3": 9.26}, "resistivity": {"method": "Calculated by the Kubo–Greenwood formula, in r²SCAN without spin, by our plane-wave PAW DFT code, at 500 eV on a shifted 3×3×3 mesh. The formula's delta function is broadened to a half-width of 0.1 eV at 1/e of its height. The conductivity is averaged over the axes. The structure is VASP's relaxed one, with no thermal motion, so the temperature enters only by the Fermi function. Spin–orbit coupling, localisation beyond the cell, and a real sample's impurities, voids and surfaces are left out.", "known_error": "It narrowly missed our bar on 93 measured amorphous metals with under 40% of Mn, Fe and Co. It was about 10% low on average, and the root-mean-square error of the logarithm was 26% (32% among films), against 53% for one constant. By a split made afterwards, the 71 that are based on transition metals give 21% against 28%, with 83% of clearly different pairs in the right order, where our bar is 85%. All ten that measure over 300 µΩ cm came out at 0.4 to 0.7 of that. Only one of the 93 held nitrogen, and none was a boride or phosphide of an early transition metal.", "at_300_k_microohm_cm": 109.0, "at_other_broadenings_microohm_cm": {"0.05 eV": 111.0, "0.2 eV": 107.0, "0.4 eV": 105.0}, "notes_on_the_results": {"cautions": ["Among the checked alloys that were calculated at 100 to 200 µΩ cm, one constant did as well as this method (22%), so a small difference from another such alloy may not be real."]}}, "density_of_states": {"method": "Our sums over the same levels, in r²SCAN without spin, by our plane-wave PAW DFT code, each broadened by exp(−x²/s²) with s = 0.15 eV, and counting both spins.", "known_error": "It wasn't checked against measurements. A measured Sommerfeld coefficient is larger than the bare one, by the electrons' coupling to vibrations and spins.", "at_the_fermi_level_per_ev_and_atom": 0.88}, "run_times": ["r²SCAN ground state and Kubo–Greenwood sums in our DFT code (100 atoms): 379 s on 16 vCPUs (AMD EPYC)."]}